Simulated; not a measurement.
{"formula": "Nd2CuO4", "space_group": "Cmce", "property": "effective masses", "method": {"name": "r²SCAN without spin–orbit coupling or phonons, as the bare bands' conductivity masses, averaged over each edge's carriers at 300 K", "program": "Our DFT code and BoltzTraP2 26.3.1", "known_error": "We have no test on magnets, whose masses depend strongly on the functional."}, "notes": ["A carrier's mass is the harmonic mean over directions.", "The distance to the next band is the least at one k-point, among the states within 0.1 eV of the edge.", "Real 4f levels, which are left out, can lie within the gap, and then take the place of a band edge.", "The moments are held in their order, which a real crystal may have lost at 300 K. Another order, even of nearly the same energy, can halve or double a heavy mass.", "Values are capped at 50 mₑ. A heavier mass is only rough, and the interpolation's noise can make it far too light.", "Coordinates of k are in the reciprocal axes of the conventional cell.", "The remaining notes are on the crystal's structure and ground state.", "A real form can lie above another if it is made at high pressure or temperature. DFT can also misrank two forms, as r²SCAN puts rutile above anatase, and hcp Co above bcc.", "Nd is calculated as trivalent, with its 4f electrons held in the core, so their moment and levels are left out. Its PAW file is pslibrary's, regenerated with an added f projector that was set by agreement with VASP.", "r²SCAN can choose the wrong magnetic order, or give one to a crystal that really has none."], "caution": "Some of these results are doubtful; see the notes after them.", "structure": {"cell": {"a": 5.225, "b": 12.812, "c": 5.473}, "sites": [["Nd", "8f", 0, 0.1385, 0.4849], ["Cu", "4a", 0, 0, 0], ["O", "8e", 0.25, 0.4856, 0.25], ["O", "8f", 0, 0.1854, 0.0636]], "relaxed_in": "r²SCAN", "starting_structure": "a calculated one from the Materials Project"}, "values": {"electron_mass_mₑ": 1.9, "electron_masses_by_direction_mₑ": {"along a": 1.1, "along c": 1.4, "along b": "over 50"}, "electron_density_of_states_mass_mₑ": 4.1, "effective_density_of_conduction_states_at_300_K_per_cm3": 2.1e+20, "conduction_bottom_at": "near k = (0.5, 0, 0.5)", "distance_to_the_next_conduction_band_of_its_spin_eV": 2.75, "hole_mass_mₑ": 1.4, "hole_masses_by_direction_mₑ": {"along c": 0.52, "along a": 6.5, "along b": 16}, "hole_density_of_states_mass_mₑ": 4.8, "effective_density_of_valence_states_at_300_K_per_cm3": 2.7e+20, "valence_top_at": "zone-boundary point k = (0, 0, 0.5)", "distance_to_the_next_valence_band_of_its_spin_eV": 0.31}, "ground_state": {"method": "r²SCAN", "program": "our DFT code", "energy_above_hull_meV_per_atom": 48, "magnetic_order_without_4f_moments": "antiferromagnetic"}, "notes_on_the_results": {"notes": ["Electrons, whose edge lies at a point near k = (0.5, 0, 0.5): 1.15 mₑ along a, 1.40 along c and 330 along b, with a harmonic mean of 1.89. Their density-of-states mass, with all bands and valleys, is 4.09 mₑ. At the edge's own wavevector, the next band of its spin lies 3.10 eV higher. Among the states within 0.1 eV of the edge, that vertical distance falls to about 2.75 eV.", "The gap of these bands, 0.92 eV, is well under HSE06's, 3.32, but HSE06 can overstate the gaps of such compounds, so either may be the nearer.", "The remaining notes are on the crystal's structure and ground state.", "The crystal lies 48 meV per atom above another structure of this formula, a measured one (COD 2101454) in space group I4/mmm.", "Without a U, the gap in r²SCAN of a compound with moments on an open d shell can be several times too narrow."]}, "run_times": {"this_property": ["Our DFT code, r²SCAN single point with band energies, 6 runs (14 atoms, 200 k-points, spin-polarised): from 14 s (bands at 2 k-points) to 34 s (bands at 298 k-points) on 16 vCPUs (AMD EPYC), summing to 2.5 min.", "BoltzTraP2, band interpolation and Boltzmann transport (14 atoms, 6 bands, 603 irreducible k-points): 9 s on 4 vCPUs (AMD EPYC).", "Together these used 40 vCPU-minutes."]}}